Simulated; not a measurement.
{"formula": "Ca3Ga3TaSi2O14", "space_group": "P321", "property": "Raman spectrum", "method": {"name": "harmonic modes at Γ, from force constants, Born charges and Raman tensors by perturbation theory in r²SCAN, with Placzek's formula for a powder's areas at 532 nm and 300 K, off resonance", "program": "The DFT code, with our own scripts for the modes, their symmetries and their areas", "known_error": "In our tests on 40 insulators, half of 110 measured Raman lines were met within 1.4%, and nine in ten within 7%; the line of largest area was the one that is measured strongest in 8 of 10 crystals (whose spectra we took from memory), and no efficiency was set against a measured one."}, "notes": ["Strongest means of largest area. Widths aren't calculated, and a narrow line may stand taller.", "Only a few kinds of bond are examined in naming a mode's motion, so it may also stretch others.", "The values leave out spin–orbit coupling.", "The remaining notes are on the crystal's structure and ground state.", "In a wide-gap oxide of Ti, V, Nb, Ta, Mo or W, the gap in r²SCAN is typically 0 to 15% below the measured edge of absorption, by our tests."], "structure": {"cell": {"a": 8.105, "c": 4.978}, "sites": [["Ca", "3e", 0.4235, 0, 0], ["Ga", "3f", 0.7448, 0, 0.5], ["Ta", "1a", 0, 0, 0], ["Si", "2d", "1/3", "2/3", 0.5511], ["O", "2d", "1/3", "2/3", 0.2304], ["O", "6g", 0.0846, 0.2252, 0.2361], ["O", "6g", 0.1554, 0.679, 0.6903]], "relaxed_in": "r²SCAN", "starting_structure": "a measured one from the Crystallography Open Database"}, "values": {"lines_allowed_by_symmetry": 32, "strongest_line_cm-1": 622, "strongest_line_percent_of_area": 27, "strongest_line_efficiency_1e-9_per_cm_per_sr": 47, "total_efficiency_1e-9_per_cm_per_sr": 170, "lines": [{"frequency_cm-1": 71, "symmetry": "E", "area_percent_of_strongest": 3, "kinetic_energy_and_motion": "Ca 75%, O 17%"}, {"frequency_cm-1": 111, "symmetry": "E", "area_percent_of_strongest": 5, "kinetic_energy_and_motion": "Ga 54%, O 22%, Ta 16%"}, {"frequency_cm-1": 146, "symmetry": "E", "area_percent_of_strongest": 9, "kinetic_energy_and_motion": "O 36%, Ca 35%, Ta 18%"}, {"frequency_cm-1": 155, "symmetry": "E", "area_percent_of_strongest": 2, "kinetic_energy_and_motion": "Ga 37%, O 37%"}, {"frequency_cm-1": 157, "symmetry": "A1", "area_percent_of_strongest": 3, "kinetic_energy_and_motion": "Ga 41%, Ca 30%, O 23%"}, {"frequency_cm-1": 171, "symmetry": "E", "area_percent_of_strongest": 22, "kinetic_energy_and_motion": "O 65%"}, {"frequency_cm-1": 199, "symmetry": "A1", "area_percent_of_strongest": 4, "kinetic_energy_and_motion": "O 72%, Si 17%"}, {"frequency_cm-1": 207, "symmetry": "E", "area_percent_of_strongest": 3, "kinetic_energy_and_motion": "Ga 35%, O 34%, Ca 28%"}, {"frequency_cm-1": 230, "symmetry": "E", "area_percent_of_strongest": 2, "kinetic_energy_and_motion": "Ca 58%, O 33%"}, {"frequency_cm-1": 233, "symmetry": "E", "area_percent_of_strongest": 5, "kinetic_energy_and_motion": "O 34%, Ca 33%, Ga 32%"}, {"frequency_cm-1": 241, "symmetry": "A1", "area_percent_of_strongest": 2, "kinetic_energy_and_motion": "Ca 49%, O 37%"}, {"frequency_cm-1": 270, "symmetry": "A1", "area_percent_of_strongest": 27, "kinetic_energy_and_motion": "O 70%, Si 15%"}, {"frequency_cm-1": 273, "symmetry": "E", "area_percent_of_strongest": 9, "kinetic_energy_and_motion": "O 69%, Ga 24%"}, {"frequency_cm-1": 299, "symmetry": "E", "area_percent_of_strongest": 3, "kinetic_energy_and_motion": "O 67%, Ca 22%"}, {"frequency_cm-1": 311, "symmetry": "E", "area_percent_of_strongest": 23, "kinetic_energy_and_motion": "O 82%"}, {"frequency_cm-1": 333, "symmetry": "E", "area_percent_of_strongest": 3, "kinetic_energy_and_motion": "O 82%"}, {"frequency_cm-1": 367, "symmetry": "A1", "area_percent_of_strongest": 19, "kinetic_energy_and_motion": "O 66%, Ga 29%"}, {"frequency_cm-1": 447, "symmetry": "E", "area_percent_of_strongest": 3, "kinetic_energy_and_motion": "O 78%, Si 15%; bends SiO₄ groups"}, {"frequency_cm-1": 465, "symmetry": "E", "area_percent_of_strongest": 8, "kinetic_energy_and_motion": "O 85%; bends SiO₄ groups"}, {"frequency_cm-1": 485, "symmetry": "E", "area_percent_of_strongest": 6, "kinetic_energy_and_motion": "O 91%"}, {"frequency_cm-1": 538, "symmetry": "E", "area_percent_of_strongest": "<1", "kinetic_energy_and_motion": "O 81%"}, {"frequency_cm-1": 568, "symmetry": "E", "area_percent_of_strongest": 2, "kinetic_energy_and_motion": "O 68%, Si 21%; bends SiO₄ groups"}, {"frequency_cm-1": 585, "symmetry": "A1", "area_percent_of_strongest": 58, "kinetic_energy_and_motion": "O 98%"}, {"frequency_cm-1": 613, "symmetry": "E", "area_percent_of_strongest": 2, "kinetic_energy_and_motion": "O 77%"}, {"frequency_cm-1": 622, "symmetry": "A1", "area_percent_of_strongest": 100, "kinetic_energy_and_motion": "O 82%, Si 15%; bends SiO₄ groups"}, {"frequency_cm-1": 648, "symmetry": "E", "area_percent_of_strongest": 3, "kinetic_energy_and_motion": "O 93%; stretches Ga–O"}, {"frequency_cm-1": 700, "symmetry": "E", "area_percent_of_strongest": 9, "kinetic_energy_and_motion": "O 92%; stretches Ga–O"}, {"frequency_cm-1": 799, "symmetry": "A1", "area_percent_of_strongest": 9, "kinetic_energy_and_motion": "O 98%"}, {"frequency_cm-1": 873, "symmetry": "E", "area_percent_of_strongest": "<1", "kinetic_energy_and_motion": "O 64%, Si 36%; stretches Si–O antisymmetrically"}, {"frequency_cm-1": 886, "symmetry": "A1", "area_percent_of_strongest": 9, "kinetic_energy_and_motion": "O 98%; stretches Si–O symmetrically"}, {"frequency_cm-1": 928, "symmetry": "E", "area_percent_of_strongest": 1, "kinetic_energy_and_motion": "O 66%, Si 34%; stretches Si–O antisymmetrically"}, {"frequency_cm-1": 998, "symmetry": "A1", "area_percent_of_strongest": 15, "kinetic_energy_and_motion": "O 57%, Si 43%; stretches Si–O antisymmetrically"}], "optical_modes_by_where_symmetry_allows_them": {"Raman": "10A1", "infrared": "12A2", "Raman and infrared": "22E"}, "mean_electronic_permittivity": 3.27}, "ground_state": {"method": "r²SCAN", "program": "dft", "energy_above_hull_meV_per_atom": 4, "magnetic_order": "none"}, "notes_on_the_results": {"notes": ["In the vibration at 622 cm⁻¹, with the largest move of an atom taken as 0.1 Å, the first-order changes of length include +0.01 to +0.05 Å for Si–O (1.60 to 1.65 Å long, and changing most at 1.65), 0.00 to +0.08 Å for Ga–O (1.83 to 1.86 Å long, and changing most at 1.86) and −0.07 to −0.02 Å for Ca–O (2.35 to 2.68 Å long, and changing most at 2.38).", "For the three strongest lines, the sites with at least 15% of the kinetic energy are: O3 (67%) and Si (15%) in the A1 line at 622 cm⁻¹; O2 (96%) in the A1 line at 585 cm⁻¹; O3 (49%) and Si (15%) in the A1 line at 270 cm⁻¹. An element's sites are numbered in the structure's order.", "Polar modes are given at their transverse frequencies, with only the Raman area that is scattered within about 15 cm⁻¹ of those. Their longitudinal and oblique waves scatter at other frequencies, up to 1038 cm⁻¹, and are left out of the lines, the total and the shares.", "A separate calculation of its harmonic spectrum, by frozen waves, found no imaginary mode at its own wavevectors."]}, "run_times": {"this_property": ["r²SCAN DFPT Γ-point phonons, permittivity and Born charges with their ground state (23 atoms, 36 k-points, further k-points of its own for the field's response): 78 s on 16 vCPUs (Intel Xeon).", "r²SCAN DFPT Raman tensors and χ⁽²⁾ with their ground state (23 atoms, 16 k-points, 36-point k-mesh for the density and further k-points of its own for the field's response): 1.8 min on 16 vCPUs (AMD EPYC).", "Together these used 49 vCPU-minutes."]}}